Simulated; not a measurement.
{"material": "amorphous In₀.₇Ti₀.₃O₁.₆₅ on GaN", "family": "amorphous insulators on GaN and silicon carbide", "design": {"channel": "GaN", "host": "In", "guest": "Ti", "share": 0.3, "nitrogen": 0}, "what": "one periodic stack of amorphous In₀.₇Ti₀.₃O₁.₆₅ and GaN(0001), with two interfaces", "formula": "Ga120In30Ti13H18N120O80", "method": "Quenched from the melt with the learned potential PET-MAD, and partly relaxed in r²SCAN with the channel's inner planes held. The barriers use this stack's line-up, HSE06 edges for the channel, and dielectric-dependent PBE0 edges for the vibrating glass. The channel is two mirrored halves, whose backs are capped with hydrogen and face each other across a gap.", "check_against_measurements": {"summary": "Barriers for holes were compared with 18 photoemission values from three groups, mostly of simple oxides on GaN. A change of insulator within one group's values was 0.63 eV off, against 1.03 eV for predicting no change, but among the metal oxides alone it was hardly better than predicting no change. Barriers for electrons failed the same check (1.6 eV off, no better than no change), and oxynitrides, the interface's own dipole and the other properties are unchecked.", "properties": {"barrier for holes": {"bar": "missed, with an error in a change of 0.63 eV, where 0.5 was allowed and predicting no change gives 1.03", "least_change_taken_as_resolved": "0.65 eV"}}, "failed": {"barrier for electrons": "an error in a change of 1.63 eV, against a bar of 0.50 and 1.60 for predicting no change"}}, "known_limit": "Against 12 measured cases on GaN and SiC, ten of this method's conduction edges were within about 0.8 eV, as often high as low. MgO's was about 3 eV too low, and that of an oxide of Al and Ti 1.5 eV too high. So a change in the barrier for electrons between insulators was no better than predicting none.", "caveats": ["By our own rule, a cell is partly crystallised if its cations' strongest Bragg peak is over half a perfect crystal's. Glassy ones have 0.15 to 0.4 of it, and some lie between.", "The hybrid's gaps of these glasses can miss those of real films by about 2 eV either way. Silica's is 9.9 eV against a measured 8.9 (Afanas'ev and Stesmans, 2000), and MgO's barriers on GaN are 2.3 eV for holes and 0.1 for electrons, against a measured 1.2 and 2.8 (Supardan and colleagues, 2019)."], "quench_ps": 13.8, "partly_crystallised": false, "strongest_bragg_peak_of_the_cations": 0.424, "barriers_ev": {"electrons": -0.569, "holes": 1.047}, "r2scan_gap_at_one_k_point_ev": 1.577, "largest_force_left_ev_angstrom": 0.649, "structure_from_learned_potential": {"lattice_angstrom": [[9.567, 5.524, 0.0], [-9.567, 5.524, 0.0], [0.0, 0.0, 47.193]], "sites_fractional": [["Ga", 0.003, 0.5012, 0.5921], ["Ga", 0.169, 0.8368, 0.5932], ["Ga", 0.9995, 0.0019, 0.5961], ["Ga", 0.1675, 0.3391, 0.5961], ["Ga", 0.3335, 0.6697, 0.5933], ["Ga", 0.3309, 0.1659, 0.5937], ["Ga", 0.4994, 0.5033, 0.5924], ["Ga", 0.6644, 0.8345, 0.5949], ["Ga", 0.5007, 0.0034, 0.5957], ["Ga", 0.669, 0.3377, 0.5943], ["Ga", 0.8327, 0.6697, 0.5925], ["Ga", 0.8355, 0.1693, 0.5972], ["N", 0.1685, 0.6704, 0.5798], ["N", 0.3368, 0.004, 0.5799], ["N", 0.1655, 0.1699, 0.5819], ["N", 0.3323, 0.5015, 0.5801], ["N", 0.5004, 0.8378, 0.5812], ["N", 0.4998, 0.335, 0.5812], ["N", 0.6653, 0.6695, 0.5799], ["N", 0.8316, 0.0012, 0.582], ["N", 0.6691, 0.1696, 0.5822], ["N", 0.8349, 0.5025, 0.5803], ["N", 0.0017, 0.8376, 0.5808], ["N", 0.9991, 0.3319, 0.5807], ["Ga", 0.1672, 0.6675, 0.539], ["Ga", 0.3345, 0.0007, 0.5393], ["Ga", 0.1661, 0.1672, 0.5402], ["Ga", 0.3323, 0.4995, 0.5393], ["Ga", 0.5003, 0.8344, 0.5398], ["Ga", 0.5, 0.3332, 0.5396], ["Ga", 0.6664, 0.6675, 0.539], ["Ga", 0.8332, 0.0005, 0.5404], ["Ga", 0.6675, 0.1667, 0.5404], ["Ga", 0.8334, 0.5, 0.5392], ["Ga", 0.0007, 0.8347, 0.5396], ["Ga", 0.9996, 0.332, 0.5397], ["N", 0.0, 0.5, 0.5259], ["N", 0.1667, 0.8333, 0.5259], ["N", 0.0, 0.0, 0.5259], ["N", 0.1667, 0.3333, 0.5259], ["N", 0.3333, 0.6667, 0.5259], ["N", 0.3333, 0.1667, 0.5259], ["N", 0.5, 0.5, 0.5259], ["N", 0.6667, 0.8333, 0.5259], ["N", 0.5, 0.0, 0.5259], ["N", 0.6667, 0.3333, 0.5259], ["N", 0.8333, 0.6667, 0.5259], ["N", 0.8333, 0.1667, 0.5259], ["Ga", 0.0, 0.5, 0.4845], ["Ga", 0.1667, 0.8333, 0.4845], ["Ga", 0.0, 0.0, 0.4845], ["Ga", 0.1667, 0.3333, 0.4845], ["Ga", 0.3333, 0.6667, 0.4845], ["Ga", 0.3333, 0.1667, 0.4845], ["Ga", 0.5, 0.5, 0.4845], ["Ga", 0.6667, 0.8333, 0.4845], ["Ga", 0.5, 0.0, 0.4845], ["Ga", 0.6667, 0.3333, 0.4845], ["Ga", 0.8333, 0.6667, 0.4845], ["Ga", 0.8333, 0.1667, 0.4845], ["N", 0.1667, 0.6667, 0.4709], ["N", 0.3333, 1.0, 0.4709], ["N", 0.1667, 0.1667, 0.4709], ["N", 0.3333, 0.5, 0.4709], ["N", 0.5, 0.8333, 0.4709], ["N", 0.5, 0.3333, 0.4709], ["N", 0.6667, 0.6667, 0.4709], ["N", 0.8333, 1.0, 0.4709], ["N", 0.6667, 0.1667, 0.4709], ["N", 0.8333, 0.5, 0.4709], ["N", 0.0, 0.8333, 0.4709], ["N", 1.0, 0.3333, 0.4709], ["Ga", 0.1667, 0.6667, 0.4294], ["Ga", 0.3333, 1.0, 0.4294], ["Ga", 0.1667, 0.1667, 0.4294], ["Ga", 0.3333, 0.5, 0.4294], ["Ga", 0.5, 0.8333, 0.4294], ["Ga", 0.5, 0.3333, 0.4294], ["Ga", 0.6667, 0.6667, 0.4294], ["Ga", 0.8333, 1.0, 0.4294], ["Ga", 0.6667, 0.1667, 0.4294], ["Ga", 0.8333, 0.5, 0.4294], ["Ga", 0.0, 0.8333, 0.4294], ["Ga", 1.0, 0.3333, 0.4294], ["N", 0.0, 0.5, 0.4159], ["N", 0.1667, 0.8333, 0.4159], ["N", 0.0, 0.0, 0.4159], ["N", 0.1667, 0.3333, 0.4159], ["N", 0.3333, 0.6667, 0.4159], ["N", 0.3333, 0.1667, 0.4159], ["N", 0.5, 0.5, 0.4159], ["N", 0.6667, 0.8333, 0.4159], ["N", 0.5, 0.0, 0.4159], ["N", 0.6667, 0.3333, 0.4159], ["N", 0.8333, 0.6667, 0.4159], ["N", 0.8333, 0.1667, 0.4159], ["Ga", 0.0, 0.5, 0.3744], ["Ga", 0.1667, 0.8333, 0.3744], ["Ga", 0.0, 0.0, 0.3744], ["Ga", 0.1667, 0.3333, 0.3744], ["Ga", 0.3333, 0.6667, 0.3744], ["Ga", 0.3333, 0.1667, 0.3744], ["Ga", 0.5, 0.5, 0.3744], ["Ga", 0.6667, 0.8333, 0.3744], ["Ga", 0.5, 0.0, 0.3744], ["Ga", 0.6667, 0.3333, 0.3744], ["Ga", 0.8333, 0.6667, 0.3744], ["Ga", 0.8333, 0.1667, 0.3744], ["N", 0.1667, 0.6667, 0.3608], ["N", 0.3333, 1.0, 0.3608], ["N", 0.1667, 0.1667, 0.3608], ["N", 0.3333, 0.5, 0.3608], ["N", 0.5, 0.8333, 0.3608], ["N", 0.5, 0.3333, 0.3608], ["N", 0.6667, 0.6667, 0.3608], ["N", 0.8333, 1.0, 0.3608], ["N", 0.6667, 0.1667, 0.3608], ["N", 0.8333, 0.5, 0.3608], ["N", 0.0, 0.8333, 0.3608], ["N", 1.0, 0.3333, 0.3608], ["H", 0.3333, 1.0, 0.3392], ["H", 0.1667, 0.1667, 0.3392], ["H", 0.3333, 0.5, 0.3392], ["H", 0.5, 0.8333, 0.3392], ["H", 0.6667, 0.6667, 0.3392], ["H", 0.6667, 0.1667, 0.3392], ["H", 0.8333, 0.5, 0.3392], ["H", 0.0, 0.8333, 0.3392], ["H", 1.0, 0.3333, 0.3392], ["Ga", 1.0, 0.4936, 0.9989], ["Ga", 0.1635, 0.8277, 0.9996], ["Ga", 0.997, 0.9931, 0.9994], ["Ga", 0.1683, 0.3299, 0.9994], ["Ga", 0.332, 0.6613, 0.9997], ["Ga", 0.3348, 0.1642, 0.9992], ["Ga", 0.5017, 0.4999, 0.0007], ["Ga", 0.6661, 0.8275, 0.0008], ["Ga", 0.5043, 0.9967, 0.0008], ["Ga", 0.6682, 0.3274, 0.0005], ["Ga", 0.8318, 0.6554, 0.9989], ["Ga", 0.8341, 0.162, 0.999], ["N", 0.1655, 0.6627, 0.013], ["N", 0.3337, 0.9962, 0.0127], ["N", 0.1664, 0.1613, 0.0127], ["N", 0.3327, 0.4958, 0.0141], ["N", 0.4977, 0.8274, 0.014], ["N", 0.5011, 0.3307, 0.0131], ["N", 0.6704, 0.6632, 0.0138], ["N", 0.8322, 0.995, 0.0138], ["N", 0.6689, 0.1623, 0.0141], ["N", 0.8354, 0.4937, 0.014], ["N", 0.9968, 0.8265, 0.0131], ["N", 0.0004, 0.328, 0.0132], ["Ga", 0.1664, 0.666, 0.0545], ["Ga", 0.3333, 0.9996, 0.0544], ["Ga", 0.1666, 0.1661, 0.0544], ["Ga", 0.333, 0.4994, 0.055], ["Ga", 0.4995, 0.8323, 0.055], ["Ga", 0.5002, 0.333, 0.0546], ["Ga", 0.6678, 0.6664, 0.0549], ["Ga", 0.8334, 0.9997, 0.0548], ["Ga", 0.6676, 0.1663, 0.055], ["Ga", 0.8342, 0.4996, 0.0548], ["Ga", 0.9993, 0.8323, 0.0544], ["Ga", 1.0, 0.3327, 0.0544], ["N", 0.0, 0.5, 0.0686], ["N", 0.1667, 0.8333, 0.0686], ["N", 0.0, 0.0, 0.0686], ["N", 0.1667, 0.3333, 0.0686], ["N", 0.3333, 0.6667, 0.0686], ["N", 0.3333, 0.1667, 0.0686], ["N", 0.5, 0.5, 0.0686], ["N", 0.6667, 0.8333, 0.0686], ["N", 0.5, 0.0, 0.0686], ["N", 0.6667, 0.3333, 0.0686], ["N", 0.8333, 0.6667, 0.0686], ["N", 0.8333, 0.1667, 0.0686], ["Ga", 0.0, 0.5, 0.1101], ["Ga", 0.1667, 0.8333, 0.1101], ["Ga", 0.0, 0.0, 0.1101], ["Ga", 0.1667, 0.3333, 0.1101], ["Ga", 0.3333, 0.6667, 0.1101], ["Ga", 0.3333, 0.1667, 0.1101], ["Ga", 0.5, 0.5, 0.1101], ["Ga", 0.6667, 0.8333, 0.1101], ["Ga", 0.5, 0.0, 0.1101], ["Ga", 0.6667, 0.3333, 0.1101], ["Ga", 0.8333, 0.6667, 0.1101], ["Ga", 0.8333, 0.1667, 0.1101], ["N", 0.1667, 0.6667, 0.1236], ["N", 0.3333, 1.0, 0.1236], ["N", 0.1667, 0.1667, 0.1236], ["N", 0.3333, 0.5, 0.1236], ["N", 0.5, 0.8333, 0.1236], ["N", 0.5, 0.3333, 0.1236], ["N", 0.6667, 0.6667, 0.1236], ["N", 0.8333, 1.0, 0.1236], ["N", 0.6667, 0.1667, 0.1236], ["N", 0.8333, 0.5, 0.1236], ["N", 0.0, 0.8333, 0.1236], ["N", 1.0, 0.3333, 0.1236], ["Ga", 0.1667, 0.6667, 0.1651], ["Ga", 0.3333, 1.0, 0.1651], ["Ga", 0.1667, 0.1667, 0.1651], ["Ga", 0.3333, 0.5, 0.1651], ["Ga", 0.5, 0.8333, 0.1651], ["Ga", 0.5, 0.3333, 0.1651], ["Ga", 0.6667, 0.6667, 0.1651], ["Ga", 0.8333, 1.0, 0.1651], ["Ga", 0.6667, 0.1667, 0.1651], ["Ga", 0.8333, 0.5, 0.1651], ["Ga", 0.0, 0.8333, 0.1651], ["Ga", 1.0, 0.3333, 0.1651], ["N", 0.0, 0.5, 0.1787], ["N", 0.1667, 0.8333, 0.1787], ["N", 0.0, 0.0, 0.1787], ["N", 0.1667, 0.3333, 0.1787], ["N", 0.3333, 0.6667, 0.1787], ["N", 0.3333, 0.1667, 0.1787], ["N", 0.5, 0.5, 0.1787], ["N", 0.6667, 0.8333, 0.1787], ["N", 0.5, 0.0, 0.1787], ["N", 0.6667, 0.3333, 0.1787], ["N", 0.8333, 0.6667, 0.1787], ["N", 0.8333, 0.1667, 0.1787], ["Ga", 0.0, 0.5, 0.2201], ["Ga", 0.1667, 0.8333, 0.2201], ["Ga", 0.0, 0.0, 0.2201], ["Ga", 0.1667, 0.3333, 0.2201], ["Ga", 0.3333, 0.6667, 0.2201], ["Ga", 0.3333, 0.1667, 0.2201], ["Ga", 0.5, 0.5, 0.2201], ["Ga", 0.6667, 0.8333, 0.2201], ["Ga", 0.5, 0.0, 0.2201], ["Ga", 0.6667, 0.3333, 0.2201], ["Ga", 0.8333, 0.6667, 0.2201], ["Ga", 0.8333, 0.1667, 0.2201], ["N", 0.1667, 0.6667, 0.2337], ["N", 0.3333, 1.0, 0.2337], ["N", 0.1667, 0.1667, 0.2337], ["N", 0.3333, 0.5, 0.2337], ["N", 0.5, 0.8333, 0.2337], ["N", 0.5, 0.3333, 0.2337], ["N", 0.6667, 0.6667, 0.2337], ["N", 0.8333, 1.0, 0.2337], ["N", 0.6667, 0.1667, 0.2337], ["N", 0.8333, 0.5, 0.2337], ["N", 0.0, 0.8333, 0.2337], ["N", 1.0, 0.3333, 0.2337], ["H", 0.3333, 1.0, 0.2553], ["H", 0.1667, 0.1667, 0.2553], ["H", 0.3333, 0.5, 0.2553], ["H", 0.5, 0.8333, 0.2553], ["H", 0.6667, 0.6667, 0.2553], ["H", 0.6667, 0.1667, 0.2553], ["H", 0.8333, 0.5, 0.2553], ["H", 0.0, 0.8333, 0.2553], ["H", 1.0, 0.3333, 0.2553], ["O", 0.3347, 0.1592, 0.6334], ["Ti", 0.4957, 0.6484, 0.6532], ["O", 0.0695, 0.3249, 0.9098], ["O", 0.9851, 0.9794, 0.9603], ["O", 0.8708, 0.9872, 0.6878], ["O", 0.6727, 0.102, 0.8568], ["O", 0.1544, 0.6391, 0.8046], ["O", 0.0767, 0.3784, 0.6839], ["O", 0.3157, 0.1722, 0.7438], ["O", 0.1095, 0.6297, 0.6791], ["O", 0.8817, 0.3759, 0.7531], ["O", 0.3394, 0.2044, 0.8008], ["O", 0.498, 0.1723, 0.6775], ["In", 0.4087, 0.3488, 0.9354], ["O", 0.1635, 0.6154, 0.9102], ["In", 0.9013, 0.9367, 0.8758], ["O", 0.0164, 0.4013, 0.856], ["Ti", 0.0888, 0.7821, 0.7004], ["In", 0.2422, 0.3933, 0.8822], ["O", 0.0238, 0.5177, 0.6307], ["O", 0.1727, 0.3298, 0.96], ["Ti", 0.5019, 0.6673, 0.9374], ["O", 0.6271, 0.4812, 0.8596], ["O", 0.2508, 0.9262, 0.6868], ["In", 0.0205, 0.1791, 0.6603], ["In", 0.5458, 0.9675, 0.7666], ["In", 0.2778, 0.4057, 0.7049], ["O", 0.3506, 0.1677, 0.9595], ["O", 0.8201, 0.6681, 0.6309], ["O", 0.83, 0.0438, 0.9057], ["O", 0.7539, 0.7205, 0.7384], ["In", 0.1171, 0.1437, 0.8195], ["In", 0.3435, 0.763, 0.887], ["O", 0.3578, 0.8707, 0.8481], ["O", 0.4402, 0.1621, 0.8537], ["In", 0.1631, 0.7204, 0.7661], ["O", 0.6586, 0.4368, 0.8055], ["O", 0.0293, 0.0465, 0.7755], ["Ti", 0.6241, 0.5872, 0.7177], ["O", 0.1588, 0.3589, 0.6346], ["In", 0.8744, 0.2151, 0.8763], ["O", 0.1844, 0.4567, 0.7426], ["In", 0.922, 0.8388, 0.7647], ["O", 0.8333, 0.3662, 0.906], ["In", 0.9909, 0.5369, 0.8831], ["O", 0.3377, 0.6551, 0.6322], ["O", 0.3221, 0.6348, 0.9606], ["Ti", 0.1657, 0.4956, 0.9395], ["In", 0.4708, 0.3452, 0.8327], ["O", 0.0222, 0.484, 0.9598], ["In", 0.2473, 0.0598, 0.8801], ["O", 0.2156, 0.9133, 0.7839], ["In", 0.6911, 0.1938, 0.661], ["Ti", 0.5085, 0.0518, 0.8419], ["O", 0.1296, 0.9771, 0.842], ["In", 0.8301, 0.8276, 0.6585], ["O", 0.9669, 0.1772, 0.7302], ["O", 0.1611, 0.837, 0.9602], ["O", 0.3461, 0.5791, 0.679], ["O", 0.6943, 0.3303, 0.9622], ["In", 0.9738, 0.4459, 0.7119], ["O", 0.6432, 0.688, 0.912], ["O", 0.9701, 0.1127, 0.8524], ["O", 0.8393, 0.1736, 0.6366], ["Ti", 0.3356, 0.0025, 0.6523], ["In", 0.1638, 0.813, 0.8278], ["O", 0.0481, 0.647, 0.7308], ["In", 0.882, 0.5512, 0.6544], ["O", 0.5055, 0.52, 0.9622], ["O", 0.9916, 0.6582, 0.8492], ["O", 0.9851, 0.0027, 0.6348], ["O", 0.7048, 0.11, 0.7], ["O", 0.7814, 0.742, 0.8603], ["In", 0.003, 0.2916, 0.7663], ["O", 0.8777, 0.6312, 0.9059], ["O", 0.6366, 0.811, 0.9623], ["Ti", 0.1712, 0.5335, 0.6561], ["O", 0.9049, 0.6737, 0.7882], ["In", 0.4981, 0.2423, 0.7181], ["O", 0.7012, 0.9497, 0.7496], ["O", 0.6403, 0.8049, 0.634], ["O", 0.6584, 0.4434, 0.7324], ["O", 0.6749, 0.3558, 0.6338], ["Ti", 0.7778, 0.4485, 0.9344], ["In", 0.3453, 0.9891, 0.9428], ["Ti", 0.3547, 0.5892, 0.7604], ["O", 0.3236, 0.945, 0.9009], ["O", 0.4705, 0.4001, 0.6944], ["O", 0.3089, 0.5904, 0.8621], ["O", 0.0518, 0.9571, 0.9047], ["In", 0.8018, 0.6082, 0.8308], ["O", 0.8378, 0.1435, 0.9604], ["In", 0.7721, 0.4709, 0.7689], ["O", 0.8104, 0.3942, 0.6838], ["Ti", 0.3581, 0.0951, 0.7764], ["O", 0.2049, 0.868, 0.631], ["O", 0.4978, 0.8173, 0.9166], ["Ti", 0.7924, 0.0375, 0.7168], ["In", 0.1956, 0.4929, 0.8259], ["O", 0.6342, 0.6746, 0.6815], ["O", 0.8454, 0.6287, 0.9603], ["O", 0.4995, 0.0186, 0.6352], ["In", 0.1121, 0.0948, 0.7298], ["O", 0.2935, 0.2447, 0.9], ["O", 0.2775, 0.3329, 0.842], ["In", 0.6705, 0.987, 0.9375], ["O", 0.4881, 0.5022, 0.6325], ["O", 0.6185, 0.4319, 0.9171], ["In", 0.4921, 0.3365, 0.6543], ["O", 0.9313, 0.7321, 0.681], ["Ti", 0.7026, 0.5948, 0.8915], ["In", 0.0088, 0.1516, 0.937], ["O", 0.3561, 0.5109, 0.9181], ["O", 0.3647, 0.5472, 0.7947], ["O", 0.177, 0.1991, 0.6912], ["O", 0.0591, 0.8874, 0.7293], ["O", 0.4629, 0.5589, 0.7349], ["O", 0.5104, 0.1221, 0.751], ["O", 0.5179, 0.006, 0.9615], ["In", 0.9825, 0.8091, 0.9378], ["O", 0.0788, 0.3019, 0.8039], ["O", 0.4977, 0.0497, 0.802], ["O", 0.3738, 0.7682, 0.7571]]}, "structure_after_r2scan": {"lattice_angstrom": [[9.567, 5.524, 0.0], [-9.567, 5.524, 0.0], [0.0, 0.0, 47.193]], "sites_fractional": [["Ga", 0.0009, 0.5006, 0.5934], ["Ga", 0.1673, 0.8359, 0.5936], ["Ga", 0.9972, 0.0011, 0.5954], ["Ga", 0.166, 0.3393, 0.5954], ["Ga", 0.3327, 0.6693, 0.5934], ["Ga", 0.3292, 0.1651, 0.5939], ["Ga", 0.4986, 0.5028, 0.593], ["Ga", 0.6636, 0.8341, 0.5949], ["Ga", 0.4978, 0.0027, 0.5971], ["Ga", 0.6666, 0.3363, 0.5955], ["Ga", 0.832, 0.6684, 0.5933], ["Ga", 0.8325, 0.168, 0.5976], ["N", 0.1666, 0.669, 0.5804], ["N", 0.3351, 0.003, 0.5804], ["N", 0.1645, 0.1699, 0.5819], ["N", 0.3325, 0.502, 0.5803], ["N", 0.4991, 0.8383, 0.5817], ["N", 0.4986, 0.3344, 0.5818], ["N", 0.6649, 0.6685, 0.5804], ["N", 0.8298, 0.0013, 0.5818], ["N", 0.666, 0.1684, 0.583], ["N", 0.8327, 0.5006, 0.581], ["N", 0.0003, 0.8363, 0.581], ["N", 0.9966, 0.3318, 0.5811], ["Ga", 0.1667, 0.6671, 0.5392], ["Ga", 0.3345, 0.0005, 0.5395], ["Ga", 0.166, 0.1672, 0.54], ["Ga", 0.3327, 0.4998, 0.5392], ["Ga", 0.5003, 0.8348, 0.5399], ["Ga", 0.5001, 0.3333, 0.5397], ["Ga", 0.6665, 0.6674, 0.5392], ["Ga", 0.8328, 0.0006, 0.5403], ["Ga", 0.6669, 0.1665, 0.5407], ["Ga", 0.8331, 0.4997, 0.5395], ["Ga", 0.0004, 0.8343, 0.5396], ["Ga", 0.9991, 0.3322, 0.5399], ["N", 0.0, 0.5, 0.5259], ["N", 0.1667, 0.8333, 0.5259], ["N", 0.0, 0.0, 0.5259], ["N", 0.1667, 0.3333, 0.5259], ["N", 0.3333, 0.6667, 0.5259], ["N", 0.3333, 0.1667, 0.5259], ["N", 0.5, 0.5, 0.5259], ["N", 0.6667, 0.8333, 0.5259], ["N", 0.5, 0.0, 0.5259], ["N", 0.6667, 0.3333, 0.5259], ["N", 0.8333, 0.6667, 0.5259], ["N", 0.8333, 0.1667, 0.5259], ["Ga", 0.0, 0.5, 0.4845], ["Ga", 0.1667, 0.8333, 0.4845], ["Ga", 0.0, 0.0, 0.4845], ["Ga", 0.1667, 0.3333, 0.4845], ["Ga", 0.3333, 0.6667, 0.4845], ["Ga", 0.3333, 0.1667, 0.4845], ["Ga", 0.5, 0.5, 0.4845], ["Ga", 0.6667, 0.8333, 0.4845], ["Ga", 0.5, 0.0, 0.4845], ["Ga", 0.6667, 0.3333, 0.4845], ["Ga", 0.8333, 0.6667, 0.4845], ["Ga", 0.8333, 0.1667, 0.4845], ["N", 0.1667, 0.6667, 0.4709], ["N", 0.3333, 1.0, 0.4709], ["N", 0.1667, 0.1667, 0.4709], ["N", 0.3333, 0.5, 0.4709], ["N", 0.5, 0.8333, 0.4709], ["N", 0.5, 0.3333, 0.4709], ["N", 0.6667, 0.6667, 0.4709], ["N", 0.8333, 1.0, 0.4709], ["N", 0.6667, 0.1667, 0.4709], ["N", 0.8333, 0.5, 0.4709], ["N", 0.0, 0.8333, 0.4709], ["N", 1.0, 0.3333, 0.4709], ["Ga", 0.1667, 0.6667, 0.4294], ["Ga", 0.3333, 1.0, 0.4294], ["Ga", 0.1667, 0.1667, 0.4294], ["Ga", 0.3333, 0.5, 0.4294], ["Ga", 0.5, 0.8333, 0.4294], ["Ga", 0.5, 0.3333, 0.4294], ["Ga", 0.6667, 0.6667, 0.4294], ["Ga", 0.8333, 1.0, 0.4294], ["Ga", 0.6667, 0.1667, 0.4294], ["Ga", 0.8333, 0.5, 0.4294], ["Ga", 0.0, 0.8333, 0.4294], ["Ga", 1.0, 0.3333, 0.4294], ["N", 0.0, 0.5, 0.4159], ["N", 0.1667, 0.8333, 0.4159], ["N", 0.0, 0.0, 0.4159], ["N", 0.1667, 0.3333, 0.4159], ["N", 0.3333, 0.6667, 0.4159], ["N", 0.3333, 0.1667, 0.4159], ["N", 0.5, 0.5, 0.4159], ["N", 0.6667, 0.8333, 0.4159], ["N", 0.5, 0.0, 0.4159], ["N", 0.6667, 0.3333, 0.4159], ["N", 0.8333, 0.6667, 0.4159], ["N", 0.8333, 0.1667, 0.4159], ["Ga", 0.0, 0.5, 0.3744], ["Ga", 0.1667, 0.8333, 0.3744], ["Ga", 0.0, 0.0, 0.3744], ["Ga", 0.1667, 0.3333, 0.3744], ["Ga", 0.3333, 0.6667, 0.3744], ["Ga", 0.3333, 0.1667, 0.3744], ["Ga", 0.5, 0.5, 0.3744], ["Ga", 0.6667, 0.8333, 0.3744], ["Ga", 0.5, 0.0, 0.3744], ["Ga", 0.6667, 0.3333, 0.3744], ["Ga", 0.8333, 0.6667, 0.3744], ["Ga", 0.8333, 0.1667, 0.3744], ["N", 0.1667, 0.6667, 0.3608], ["N", 0.3333, 1.0, 0.3608], ["N", 0.1667, 0.1667, 0.3608], ["N", 0.3333, 0.5, 0.3608], ["N", 0.5, 0.8333, 0.3608], ["N", 0.5, 0.3333, 0.3608], ["N", 0.6667, 0.6667, 0.3608], ["N", 0.8333, 1.0, 0.3608], ["N", 0.6667, 0.1667, 0.3608], ["N", 0.8333, 0.5, 0.3608], ["N", 0.0, 0.8333, 0.3608], ["N", 1.0, 0.3333, 0.3608], ["H", 0.3333, 1.0, 0.3392], ["H", 0.1667, 0.1667, 0.3392], ["H", 0.3333, 0.5, 0.3392], ["H", 0.5, 0.8333, 0.3392], ["H", 0.6667, 0.6667, 0.3392], ["H", 0.6667, 0.1667, 0.3392], ["H", 0.8333, 0.5, 0.3392], ["H", 0.0, 0.8333, 0.3392], ["H", 1.0, 0.3333, 0.3392], ["Ga", 0.0017, 0.4969, 0.9996], ["Ga", 0.1638, 0.8314, 0.9998], ["Ga", 0.9973, 0.9969, 0.9998], ["Ga", 0.1695, 0.3332, 0.9992], ["Ga", 0.332, 0.6649, 0.0001], ["Ga", 0.3352, 0.1683, 0.9994], ["Ga", 0.5021, 0.5044, 0.0006], ["Ga", 0.6664, 0.8313, 0.0008], ["Ga", 0.5044, 0.0005, 0.0012], ["Ga", 0.6683, 0.3312, 0.0004], ["Ga", 0.8327, 0.6588, 0.9992], ["Ga", 0.8354, 0.1657, 0.9995], ["N", 0.1663, 0.6666, 0.0132], ["N", 0.334, 0.9998, 0.0128], ["N", 0.1668, 0.1647, 0.0128], ["N", 0.3331, 0.4992, 0.0141], ["N", 0.4983, 0.8309, 0.014], ["N", 0.5018, 0.3352, 0.013], ["N", 0.6712, 0.6669, 0.0136], ["N", 0.8323, 0.9979, 0.0139], ["N", 0.67, 0.1667, 0.0141], ["N", 0.836, 0.4966, 0.0138], ["N", 0.997, 0.8296, 0.0131], ["N", 0.0023, 0.3311, 0.0133], ["Ga", 0.1666, 0.6666, 0.0547], ["Ga", 0.3332, 0.0, 0.0546], ["Ga", 0.1666, 0.1667, 0.0545], ["Ga", 0.3329, 0.4997, 0.055], ["Ga", 0.4995, 0.8327, 0.0551], ["Ga", 0.5003, 0.3337, 0.0546], ["Ga", 0.6678, 0.6669, 0.0549], ["Ga", 0.8332, 1.0, 0.0549], ["Ga", 0.6678, 0.167, 0.0551], ["Ga", 0.8341, 0.4999, 0.0549], ["Ga", 0.9992, 0.8327, 0.0546], ["Ga", 0.0004, 0.333, 0.0546], ["N", 0.0, 0.5, 0.0686], ["N", 0.1667, 0.8333, 0.0686], ["N", 0.0, 0.0, 0.0686], ["N", 0.1667, 0.3333, 0.0686], ["N", 0.3333, 0.6667, 0.0686], ["N", 0.3333, 0.1667, 0.0686], ["N", 0.5, 0.5, 0.0686], ["N", 0.6667, 0.8333, 0.0686], ["N", 0.5, 0.0, 0.0686], ["N", 0.6667, 0.3333, 0.0686], ["N", 0.8333, 0.6667, 0.0686], ["N", 0.8333, 0.1667, 0.0686], ["Ga", 0.0, 0.5, 0.1101], ["Ga", 0.1667, 0.8333, 0.1101], ["Ga", 0.0, 0.0, 0.1101], ["Ga", 0.1667, 0.3333, 0.1101], ["Ga", 0.3333, 0.6667, 0.1101], ["Ga", 0.3333, 0.1667, 0.1101], ["Ga", 0.5, 0.5, 0.1101], ["Ga", 0.6667, 0.8333, 0.1101], ["Ga", 0.5, 0.0, 0.1101], ["Ga", 0.6667, 0.3333, 0.1101], ["Ga", 0.8333, 0.6667, 0.1101], ["Ga", 0.8333, 0.1667, 0.1101], ["N", 0.1667, 0.6667, 0.1236], ["N", 0.3333, 1.0, 0.1236], ["N", 0.1667, 0.1667, 0.1236], ["N", 0.3333, 0.5, 0.1236], ["N", 0.5, 0.8333, 0.1236], ["N", 0.5, 0.3333, 0.1236], ["N", 0.6667, 0.6667, 0.1236], ["N", 0.8333, 1.0, 0.1236], ["N", 0.6667, 0.1667, 0.1236], ["N", 0.8333, 0.5, 0.1236], ["N", 0.0, 0.8333, 0.1236], ["N", 1.0, 0.3333, 0.1236], ["Ga", 0.1667, 0.6667, 0.1651], ["Ga", 0.3333, 1.0, 0.1651], ["Ga", 0.1667, 0.1667, 0.1651], ["Ga", 0.3333, 0.5, 0.1651], ["Ga", 0.5, 0.8333, 0.1651], ["Ga", 0.5, 0.3333, 0.1651], ["Ga", 0.6667, 0.6667, 0.1651], ["Ga", 0.8333, 1.0, 0.1651], ["Ga", 0.6667, 0.1667, 0.1651], ["Ga", 0.8333, 0.5, 0.1651], ["Ga", 0.0, 0.8333, 0.1651], ["Ga", 1.0, 0.3333, 0.1651], ["N", 0.0, 0.5, 0.1787], ["N", 0.1667, 0.8333, 0.1787], ["N", 0.0, 0.0, 0.1787], ["N", 0.1667, 0.3333, 0.1787], ["N", 0.3333, 0.6667, 0.1787], ["N", 0.3333, 0.1667, 0.1787], ["N", 0.5, 0.5, 0.1787], ["N", 0.6667, 0.8333, 0.1787], ["N", 0.5, 0.0, 0.1787], ["N", 0.6667, 0.3333, 0.1787], ["N", 0.8333, 0.6667, 0.1787], ["N", 0.8333, 0.1667, 0.1787], ["Ga", 0.0, 0.5, 0.2201], ["Ga", 0.1667, 0.8333, 0.2201], ["Ga", 0.0, 0.0, 0.2201], ["Ga", 0.1667, 0.3333, 0.2201], ["Ga", 0.3333, 0.6667, 0.2201], ["Ga", 0.3333, 0.1667, 0.2201], ["Ga", 0.5, 0.5, 0.2201], ["Ga", 0.6667, 0.8333, 0.2201], ["Ga", 0.5, 0.0, 0.2201], ["Ga", 0.6667, 0.3333, 0.2201], ["Ga", 0.8333, 0.6667, 0.2201], ["Ga", 0.8333, 0.1667, 0.2201], ["N", 0.1667, 0.6667, 0.2337], ["N", 0.3333, 1.0, 0.2337], ["N", 0.1667, 0.1667, 0.2337], ["N", 0.3333, 0.5, 0.2337], ["N", 0.5, 0.8333, 0.2337], ["N", 0.5, 0.3333, 0.2337], ["N", 0.6667, 0.6667, 0.2337], ["N", 0.8333, 1.0, 0.2337], ["N", 0.6667, 0.1667, 0.2337], ["N", 0.8333, 0.5, 0.2337], ["N", 0.0, 0.8333, 0.2337], ["N", 1.0, 0.3333, 0.2337], ["H", 0.3333, 1.0, 0.2553], ["H", 0.1667, 0.1667, 0.2553], ["H", 0.3333, 0.5, 0.2553], ["H", 0.5, 0.8333, 0.2553], ["H", 0.6667, 0.6667, 0.2553], ["H", 0.6667, 0.1667, 0.2553], ["H", 0.8333, 0.5, 0.2553], ["H", 0.0, 0.8333, 0.2553], ["H", 1.0, 0.3333, 0.2553], ["O", 0.3298, 0.156, 0.6337], ["Ti", 0.4927, 0.6487, 0.6534], ["O", 0.0655, 0.3406, 0.9107], ["O", 0.985, 0.987, 0.9608], ["O", 0.9103, 0.9808, 0.6892], ["O", 0.6695, 0.1158, 0.8563], ["O", 0.1454, 0.6669, 0.8035], ["O", 0.0734, 0.3762, 0.6836], ["O", 0.2987, 0.1776, 0.7409], ["O", 0.1239, 0.6411, 0.6796], ["O", 0.8719, 0.3508, 0.7556], ["O", 0.3458, 0.2316, 0.7985], ["O", 0.4937, 0.1724, 0.6805], ["In", 0.3915, 0.3568, 0.9365], ["O", 0.1593, 0.63, 0.9106], ["In", 0.8954, 0.9506, 0.8761], ["O", 0.0094, 0.4181, 0.8564], ["Ti", 0.0753, 0.7568, 0.6998], ["In", 0.2332, 0.4067, 0.8811], ["O", 0.0173, 0.5154, 0.6324], ["O", 0.18, 0.3355, 0.9595], ["Ti", 0.496, 0.6785, 0.9378], ["O", 0.6235, 0.4995, 0.8585], ["O", 0.2147, 0.9371, 0.6874], ["In", 0.015, 0.1779, 0.659], ["In", 0.5347, 0.9806, 0.7656], ["In", 0.2729, 0.4011, 0.7056], ["O", 0.3493, 0.1758, 0.9598], ["O", 0.8237, 0.6633, 0.6319], ["O", 0.8253, 0.0568, 0.9061], ["O", 0.7577, 0.7876, 0.7342], ["In", 0.1128, 0.1656, 0.8225], ["In", 0.3393, 0.7752, 0.8868], ["O", 0.3562, 0.8863, 0.8484], ["O", 0.4364, 0.1739, 0.8539], ["In", 0.144, 0.75, 0.765], ["O", 0.6706, 0.4428, 0.8059], ["O", 0.989, 0.0532, 0.7857], ["Ti", 0.6305, 0.6173, 0.7194], ["O", 0.1564, 0.3621, 0.634], ["In", 0.8678, 0.2323, 0.8777], ["O", 0.1772, 0.4522, 0.7398], ["In", 0.9187, 0.8656, 0.7663], ["O", 0.8261, 0.3804, 0.9059], ["In", 0.9861, 0.5545, 0.8837], ["O", 0.3365, 0.6555, 0.6325], ["O", 0.322, 0.6439, 0.9608], ["Ti", 0.1643, 0.5066, 0.9386], ["In", 0.4733, 0.3563, 0.8321], ["O", 0.0267, 0.4896, 0.9609], ["In", 0.2441, 0.0756, 0.8813], ["O", 0.2035, 0.9395, 0.7854], ["In", 0.6788, 0.1739, 0.6639], ["Ti", 0.5053, 0.0654, 0.841], ["O", 0.1282, 0.9969, 0.8435], ["In", 0.8328, 0.8226, 0.6582], ["O", 0.9692, 0.1448, 0.7296], ["O", 0.16, 0.8446, 0.9605], ["O", 0.3433, 0.5747, 0.6791], ["O", 0.6857, 0.3403, 0.9617], ["In", 0.9746, 0.4253, 0.7159], ["O", 0.639, 0.7059, 0.9111], ["O", 0.9748, 0.138, 0.8562], ["O", 0.8332, 0.1701, 0.6374], ["Ti", 0.3217, 0.0005, 0.6536], ["In", 0.1632, 0.8367, 0.8285], ["O", 0.0321, 0.6275, 0.7315], ["In", 0.8601, 0.5256, 0.656], ["O", 0.502, 0.5309, 0.9621], ["O", 0.9907, 0.6778, 0.8496], ["O", 0.9813, 0.0, 0.6341], ["O", 0.7031, 0.0546, 0.697], ["O", 0.779, 0.7579, 0.8594], ["In", 0.9728, 0.2322, 0.7684], ["O", 0.8696, 0.6451, 0.9058], ["O", 0.6348, 0.8197, 0.9623], ["Ti", 0.1702, 0.5297, 0.6559], ["O", 0.8982, 0.689, 0.7861], ["In", 0.5052, 0.2699, 0.7196], ["O", 0.714, 0.9896, 0.7549], ["O", 0.6414, 0.8024, 0.634], ["O", 0.6687, 0.4801, 0.7351], ["O", 0.6676, 0.3497, 0.6356], ["Ti", 0.7639, 0.4598, 0.9339], ["In", 0.3449, 0.9974, 0.9431], ["Ti", 0.3369, 0.6043, 0.7574], ["O", 0.3155, 0.9551, 0.9012], ["O", 0.4756, 0.4157, 0.6958], ["O", 0.2975, 0.6032, 0.8606], ["O", 0.0444, 0.9696, 0.9055], ["In", 0.802, 0.6238, 0.8302], ["O", 0.8403, 0.1511, 0.9608], ["In", 0.7861, 0.4735, 0.7696], ["O", 0.8068, 0.3725, 0.6869], ["Ti", 0.3496, 0.1133, 0.7749], ["O", 0.1994, 0.8652, 0.6319], ["O", 0.4898, 0.8293, 0.9175], ["Ti", 0.789, 0.9942, 0.7188], ["In", 0.1784, 0.5153, 0.8241], ["O", 0.6331, 0.6869, 0.6822], ["O", 0.8432, 0.635, 0.9601], ["O", 0.4906, 0.0169, 0.6371], ["In", 0.1154, 0.064, 0.7157], ["O", 0.2765, 0.2543, 0.9012], ["O", 0.2817, 0.3444, 0.8428], ["In", 0.6693, 0.9976, 0.9381], ["O", 0.4865, 0.5009, 0.6335], ["O", 0.6077, 0.4463, 0.9164], ["In", 0.481, 0.3313, 0.6559], ["O", 0.9092, 0.7031, 0.6842], ["Ti", 0.6954, 0.61, 0.8911], ["In", 0.0099, 0.1594, 0.9365], ["O", 0.351, 0.5255, 0.9172], ["O", 0.3467, 0.5727, 0.7922], ["O", 0.1939, 0.2114, 0.6843], ["O", 0.0584, 0.8705, 0.734], ["O", 0.4716, 0.589, 0.7362], ["O", 0.5094, 0.1441, 0.751], ["O", 0.5179, 0.0163, 0.9621], ["In", 0.9821, 0.819, 0.938], ["O", 0.0762, 0.3219, 0.8035], ["O", 0.4846, 0.0593, 0.8012], ["O", 0.3554, 0.7858, 0.7544]]}, "definitions": "The barrier for holes is the channel's valence edge less the insulator's, and that for electrons is the insulator's conduction edge less the channel's. By our own rule, the glass's valence edge passes over one filled level for every 20 anions, which in oxides usually puts it 0.2 to 0.7 eV under the highest, and with nitrogen can put it further. Its conduction edge passes over up to as many empty levels that are spread over fewer than ten atoms.", "run_times": ["r²SCAN and HSE06 on the channel's crystal (4 atoms): 11 s on 16 vCPUs (Intel Xeon).", "melt, quench and vibrations of the glass with PET-MAD, 6 runs (114 atoms): 1,608 to 2,922 s each on 4 vCPUs (AMD EPYC, Intel Xeon).", "r²SCAN relaxation of the glass in the DFT code, 6 runs (114 atoms): 262 to 987 s each on 16 vCPUs (AMD EPYC, Intel Xeon).", "levels of the glass in the DFT code, once with HSE06 and twice with dielectric-dependent PBE0, 6 runs (114 atoms): 445 to 1,328 s each on 16 vCPUs (AMD EPYC, Intel Xeon).", "melt and quench of the insulator on the channel with PET-MAD, 10 runs (291 atoms): 790 to 1,537 s each on 16 vCPUs (AMD EPYC, Intel Xeon).", "r²SCAN relaxation of the stack in the DFT code, 10 runs (381 atoms): 541 to 957 s each on 16 vCPUs (AMD EPYC, Intel Xeon)."]}